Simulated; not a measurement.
{"material": "amorphous SiO₂/largely crystalline HfO₂ with an oxide layer of 75% La and 25% Rb", "family": "dipole layers between amorphous silica and largely crystalline hafnia", "design": {"dopant": "Rb", "codopant": "La", "share": 75}, "added_cations_1e14_per_cm2": {"La": 5.44, "Rb": 1.81}, "method": "Learned potentials made this structure. NEP89 quenched the two films, and PET-MAD relaxed them, and then, with every mass set to 25 u, melted the middle of the stack at 5000 K, held it at 3200 K for 4.5 ps, cooled it to 1400 K in 9 ps and then to 100 K, and relaxed it. r²SCAN at 500 eV (PAW, Γ point, dipole correction) then relaxed it for up to 12 steps, towards 0.12 eV/Å. Atoms tagged 0 stayed where the potentials put them, and those tagged 2 moved as one body. The undoped stacks' and crystalline oxides' values were calculated beforehand in the DFT code, with the same PAW files. A threshold shift is the vacuum step of a blank, which is the same stack with a layer of HfO₂, less this stack's.", "check_against_measurements": "This method missed its check: for six elements, differences between mean shifts were 0.32 V off, where 0.25 was allowed and predicting no change gives 0.44. That supports a large change's direction, and not its size. The other quantities are unchecked. No measured shift was compared for Rb.", "limits": "There is no silicon channel, gate metal or fixed charge, and the layer was put at the interface by hand. The potentials have no explicit long-range electrostatics. PET-MAD's energies favour large dipoles more than r²SCAN's do, so it probably exaggerates differences between layers. The slab's free faces can set its gap. The melt's height is fixed by an assumed volume for each oxide, which the added thickness mostly repeats.", "note": "This is one small glass. Its step scatters from glass to glass by 0.6 to 1.2 V, depending on the layer, so only the mean of many is a prediction. A state's shares are as the DFT code divides it among the atoms, and another division would give other shares.", "zero_of_the_shifts": "The blank only adds HfO₂ to HfO₂, which should shift nothing, yet its vacuum step lies 0.26 ± 0.05 V from that of the stack with no layer, for an unknown cause. So the zero of these shifts is unsure by about that much, and those from the blank were mostly more negative than the measured ones.", "threshold_shift_of_all_cells_V": {"mean": -1.153, "standard_error": 0.085, "cells": 126, "mean_from_the_stack_with_no_layer": -0.885}, "r2SCAN": {"vacuum_step_hafnia_less_silica_eV": -0.126, "slab_gap_eV": 4.019, "highest_filled_state_shares": {"O": 0.95, "Si": 0.0, "Hf": 0.04, "Rb": 0.0, "La": 0.02}, "lowest_empty_state_shares": {"O": 0.59, "Si": 0.15, "Hf": 0.01, "Rb": 0.04, "La": 0.2}, "threshold_shift_V": -0.622, "largest_force_left_eV_per_angstrom": 0.623, "dopants": {"La": {"effective_coordination_number": 4.82, "oxygen_bond_angstrom": 2.4, "share_of_its_oxygens_on_Si": 0.48, "share_of_its_oxygens_on_Hf": 0.68}, "Rb": {"effective_coordination_number": 5.87, "oxygen_bond_angstrom": 2.946, "share_of_its_oxygens_on_Si": 0.86, "share_of_its_oxygens_on_Hf": 0.29}}, "Si_O_Si_bridges": 39, "oxygens_on_one_Si": 18, "O_O_bonds": 0}, "structure_from_the_learned_potentials": {"cell_angstrom": [10.5, 10.5, 29.0], "elements": "O Si Si O Si Si O O O O O O O O Si Si O Si O O Si O Si O O O O O O O O O Si Si Si Si O Si O O O O O O O O O Si Si Si O O Si O Si Si Si O O Si O Si O O O O O O O O Si O O O O Hf O Hf Hf O O Hf O O Hf O O O O O O O O O Hf O O O O Hf Hf O Hf Hf Hf O O Hf O Hf O O Hf Hf Hf O Hf O Hf Hf O Hf O O O O O O O O O O O O Hf O O Hf O O Hf Hf O O O Rb Rb La O O O La O O O La O O O La La La", "tags": "001111010100100111101010100001111000001110011111100001000101111000001001212112212111211222221112121212211222212222211212111111122121111222211212111111111111111111", "positions_angstrom": [[3.792, 8.636, 7.501], [7.759, 6.128, 5.768], [9.511, 0.718, 8.9], [6.529, 0.408, 10.05], [10.125, 8.928, 8.432], [3.76, 9.054, 10.812], [2.529, 9.743, 5.572], [4.054, 4.907, 9.658], [0.84, 8.974, 7.375], [9.709, 7.424, 8.815], [9.82, 1.981, 7.904], [0.315, 0.647, 5.884], [2.538, 7.99, 11.058], [5.934, 2.507, 5.478], [5.158, 8.145, 8.242], [2.569, 2.612, 15.853], [0.115, 4.491, 15.186], [3.192, 1.062, 8.914], [5.698, 2.812, 9.908], [5.305, 6.587, 7.86], [4.22, 3.379, 10.362], [7.894, 6.068, 7.379], [9.215, 3.796, 15.518], [7.062, 10.428, 5.432], [1.923, 1.581, 14.745], [6.581, 5.103, 5.32], [7.075, 1.338, 7.63], [5.059, 8.904, 5.195], [7.426, 7.683, 5.359], [4.922, 8.347, 9.823], [4.481, 9.605, 12.139], [8.201, 4.045, 12.061], [9.248, 5.115, 11.329], [0.003, 4.905, 5.907], [1.467, 10.311, 6.657], [2.9, 5.617, 5.701], [6.392, 8.9, 7.5], [5.436, 4.038, 5.785], [7.988, 4.885, 15.666], [8.399, 9.639, 11.683], [8.853, 1.365, 10.217], [0.161, 3.307, 5.754], [8.515, 2.015, 5.581], [9.111, 6.59, 11.963], [0.091, 10.056, 9.605], [3.828, 3.685, 11.868], [2.988, 2.454, 9.747], [4.392, 6.726, 16.884], [6.058, 1.502, 8.932], [7.073, 1.446, 6.011], [10.377, 5.223, 7.506], [4.625, 1.343, 8.209], [3.629, 8.592, 5.865], [8.779, 5.133, 9.722], [6.535, 8.962, 5.861], [9.963, 1.967, 6.284], [4.356, 5.309, 8.125], [6.197, 3.162, 13.86], [9.2, 5.596, 5.186], [7.607, 2.951, 13.123], [3.177, 10.344, 9.957], [7.774, 0.489, 11.14], [8.921, 9.964, 7.979], [1.372, 5.433, 5.233], [4.016, 4.548, 5.114], [2.956, 5.472, 7.326], [5.168, 4.098, 7.4], [2.117, 0.875, 7.73], [3.942, 5.549, 17.973], [3.246, 7.139, 5.293], [9.157, 5.873, 8.359], [2.946, 4.089, 15.271], [4.237, 7.501, 23.886], [6.015, 0.244, 15.543], [0.74, 10.315, 23.841], [5.89, 8.33, 19.418], [0.825, 5.916, 19.77], [0.739, 3.696, 22.351], [4.24, 8.947, 22.364], [8.784, 2.776, 14.262], [5.991, 5.11, 21.87], [2.948, 5.903, 19.806], [7.693, 4.074, 20.246], [6.852, 6.587, 18.732], [4.238, 3.695, 22.353], [3.411, 6.783, 15.64], [4.17, 4.048, 20.262], [5.991, 10.36, 21.88], [0.738, 5.061, 23.826], [7.737, 10.315, 23.84], [7.741, 5.062, 23.826], [2.489, 5.109, 21.87], [8.658, 0.999, 18.758], [0.664, 8.833, 20.244], [1.482, 10.203, 15.461], [7.736, 2.257, 23.882], [6.237, 10.044, 18.196], [7.736, 7.502, 23.885], [6.021, 3.427, 18.281], [5.988, 6.357, 23.456], [7.792, 6.516, 16.861], [4.237, 2.255, 23.884], [0.739, 8.949, 22.366], [0.049, 1.962, 18.025], [4.448, 10.275, 16.894], [2.49, 2.58, 22.069], [9.489, 7.834, 22.074], [7.739, 8.948, 22.365], [9.488, 10.361, 21.884], [5.881, 4.947, 19.639], [5.988, 7.834, 22.073], [2.488, 10.362, 21.882], [9.488, 6.356, 23.456], [9.487, 1.114, 23.465], [2.488, 6.357, 23.456], [3.949, 0.726, 18.704], [9.542, 4.861, 19.741], [0.739, 2.257, 23.881], [9.488, 10.009, 19.765], [5.988, 1.11, 23.463], [9.452, 8.774, 18.186], [0.457, 7.434, 18.377], [9.382, 5.964, 18.079], [4.046, 1.902, 16.136], [0.098, 3.3, 19.645], [7.965, 8.101, 15.828], [0.489, 9.513, 13.917], [9.488, 2.582, 22.071], [4.243, 10.313, 23.838], [4.729, 6.684, 20.162], [4.24, 5.061, 23.826], [2.355, 9.79, 17.358], [9.163, 2.944, 16.88], [0.796, 0.61, 19.349], [1.662, 5.831, 15.234], [9.489, 5.109, 21.869], [5.987, 2.582, 22.07], [7.737, 3.696, 22.352], [2.489, 7.835, 22.074], [4.289, 9.219, 20.28], [2.47, 9.844, 19.394], [2.488, 1.112, 23.464], [7.659, 9.044, 20.276], [0.739, 7.501, 23.885], [2.443, 7.693, 18.943], [0.547, 2.042, 12.392], [6.686, 7.561, 13.244], [5.94, 1.402, 19.583], [0.827, 7.122, 16.491], [4.78, 8.185, 17.531], [10.451, 0.471, 16.529], [2.345, 5.616, 11.612], [1.473, 6.518, 13.425], [3.506, 9.909, 15.082], [1.688, 2.708, 17.186], [8.159, 10.261, 16.542], [7.37, 1.483, 12.38], [0.3, 4.635, 11.343], [5.816, 6.132, 16.29], [5.555, 3.786, 16.045], [0.005, 8.426, 12.094], [4.739, 0.8, 13.722]]}, "structure_after_r2SCAN": {"cell_angstrom": [10.5, 10.5, 29.0], "elements": "O Si Si O Si Si O O O O O O O O Si Si O Si O O Si O Si O O O O O O O O O Si Si Si Si O Si O O O O O O O O O Si Si Si O O Si O Si Si Si O O Si O Si O O O O O O O O Si O O O O Hf O Hf Hf O O Hf O O Hf O O O O O O O O O Hf O O O O Hf Hf O Hf Hf Hf O O Hf O Hf O O Hf Hf Hf O Hf O Hf Hf O Hf O O O O O O O O O O O O Hf O O Hf O O Hf Hf O O O Rb Rb La O O O La O O O La O O O La La La", "tags": "001111010100100111101010100001111000001110011111100001000101111000001001212112212111211222221112121212211222212222211212111111122121111222211212111111111111111111", "positions_angstrom": [[3.792, 8.636, 7.501], [7.759, 6.128, 5.768], [9.444, 0.715, 8.866], [6.485, 0.556, 10.119], [10.094, 8.936, 8.391], [3.852, 9.133, 10.795], [2.529, 9.743, 5.572], [4.041, 4.947, 9.67], [0.84, 8.974, 7.375], [9.678, 7.441, 8.772], [9.82, 1.981, 7.904], [0.315, 0.647, 5.884], [2.756, 7.978, 11.07], [5.934, 2.507, 5.478], [5.158, 8.145, 8.242], [2.4, 3.304, 15.186], [-0.095, 5.084, 14.856], [3.192, 1.068, 8.896], [5.687, 2.909, 9.829], [5.305, 6.587, 7.86], [4.195, 3.41, 10.301], [7.894, 6.068, 7.379], [9.067, 4.46, 15.45], [7.062, 10.428, 5.432], [1.711, 2.223, 14.182], [6.581, 5.103, 5.32], [7.075, 1.338, 7.63], [5.059, 8.904, 5.195], [7.426, 7.683, 5.359], [5.022, 8.435, 9.805], [4.589, 9.827, 12.021], [8.636, 4.034, 12.082], [9.402, 5.263, 11.28], [0.003, 4.905, 5.907], [1.467, 10.311, 6.657], [2.9, 5.617, 5.701], [6.392, 8.9, 7.5], [5.436, 4.038, 5.785], [7.818, 5.493, 15.328], [8.279, 9.74, 11.648], [8.814, 1.42, 10.161], [0.161, 3.307, 5.754], [8.515, 2.015, 5.581], [9.035, 6.705, 11.844], [0.022, 10.067, 9.575], [3.851, 3.545, 11.836], [2.974, 2.487, 9.672], [4.246, 7.406, 16.254], [6.05, 1.564, 8.922], [7.073, 1.446, 6.011], [10.377, 5.223, 7.506], [4.625, 1.343, 8.209], [3.629, 8.592, 5.865], [8.822, 5.119, 9.713], [6.535, 8.962, 5.861], [9.963, 1.967, 6.284], [4.356, 5.309, 8.125], [6.197, 3.667, 13.413], [9.2, 5.596, 5.186], [7.7, 3.194, 13.112], [3.132, 10.347, 9.92], [7.754, 0.641, 11.178], [8.899, 9.969, 7.91], [1.372, 5.433, 5.233], [4.016, 4.548, 5.114], [2.956, 5.472, 7.326], [5.168, 4.098, 7.4], [2.117, 0.875, 7.73], [3.795, 6.194, 17.304], [3.246, 7.139, 5.293], [9.157, 5.873, 8.359], [2.703, 4.757, 14.464], [4.1, 8.119, 23.246], [5.887, 0.992, 15.118], [0.602, 10.933, 23.201], [5.76, 8.976, 18.836], [0.692, 6.463, 19.035], [0.602, 4.313, 21.711], [4.102, 9.565, 21.724], [8.522, 3.105, 14.575], [5.854, 5.728, 21.23], [2.795, 6.504, 19.179], [7.564, 4.674, 19.61], [6.642, 7.256, 18.114], [4.101, 4.312, 21.714], [3.226, 7.407, 15.035], [4.06, 4.66, 19.614], [5.853, 10.978, 21.24], [0.601, 5.679, 23.186], [7.599, 10.932, 23.201], [7.604, 5.68, 23.186], [2.352, 5.727, 21.23], [8.574, 1.729, 18.177], [0.487, 9.463, 19.611], [1.344, 10.882, 15.02], [7.599, 2.875, 23.242], [6.138, 10.664, 17.634], [7.599, 8.12, 23.245], [5.915, 4.09, 17.647], [5.85, 6.975, 22.816], [7.63, 7.26, 16.311], [4.099, 2.873, 23.244], [0.602, 9.566, 21.727], [0.129, 2.64, 17.62], [4.339, 10.939, 16.389], [2.352, 3.198, 21.429], [9.352, 8.452, 21.435], [7.601, 9.566, 21.725], [9.35, 10.979, 21.245], [5.755, 5.596, 19.054], [5.85, 8.452, 21.434], [2.35, 10.979, 21.242], [9.35, 6.973, 22.816], [9.35, 1.731, 22.826], [2.351, 6.974, 22.816], [3.857, 1.401, 18.149], [9.434, 5.329, 18.974], [0.601, 2.875, 23.241], [9.325, 10.696, 19.155], [5.85, 1.727, 22.823], [9.295, 9.519, 17.554], [0.273, 8.134, 17.886], [9.172, 6.783, 17.572], [3.877, 2.641, 15.491], [0.216, 3.926, 19.326], [7.854, 8.783, 15.196], [0.335, 10.12, 13.54], [9.35, 3.2, 21.431], [4.105, 10.931, 23.198], [4.57, 7.297, 19.547], [4.102, 5.678, 23.187], [2.186, 10.48, 16.876], [9.255, 4.125, 17.05], [0.709, 1.266, 18.899], [1.413, 6.468, 14.951], [9.352, 5.727, 21.229], [5.849, 3.199, 21.43], [7.6, 4.314, 21.712], [2.352, 8.453, 21.434], [4.156, 9.84, 19.667], [2.359, 10.465, 18.874], [2.351, 1.73, 22.824], [7.543, 9.678, 19.653], [0.601, 8.119, 23.245], [2.297, 8.323, 18.399], [0.649, 2.202, 11.715], [6.535, 7.811, 12.799], [5.897, 2.088, 18.979], [0.653, 7.944, 15.976], [4.598, 8.852, 16.937], [10.36, 1.323, 16.058], [2.507, 5.745, 11.843], [1.165, 7.006, 13.146], [3.351, 10.601, 14.612], [1.613, 3.501, 16.58], [8.085, 10.952, 15.924], [7.517, 1.661, 12.449], [0.496, 4.945, 11.2], [5.674, 6.864, 15.628], [5.398, 4.462, 15.495], [-0.111, 8.617, 11.99], [4.664, 1.367, 13.228]]}, "run_times": ["melt and quench of 2 cells with the learned potential PET-MAD, 64 runs (162 atoms): 1,971 to 5,144 s each on 4 vCPUs (AMD EPYC, Intel Xeon).", "r²SCAN relaxation, 126 runs (162 atoms): 99 to 1,410 s each on 16 vCPUs (AMD EPYC, Intel Xeon).", "HSE06 single point, 4 runs (162 atoms): 381 to 1,614 s each on 16 vCPUs (AMD EPYC, Intel Xeon)."]}